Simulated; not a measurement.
{"formula": "TiNiSn", "space_group": "F-43m", "property": "sound speeds, the Debye temperature, and rough estimates of the thermal conductivity", "method": {"name": "Christoffel's equation for sound, starting from the crystal as relaxed in LDA", "program": "dft", "run_in": "LDA", "by_quantity": ["Debye temperature, longitudinal speed of sound, transverse speed of sound: LDA, from the elastic constants"], "in_general": "The elastic constants, from strained cells in the ground state's own method, give the speeds and the Debye temperature. Cahill's model gives the conductivity of a glass, and Slack's formula a rough one for the crystal, with no scattering calculated and the anharmonicity guessed from Poisson's ratio. In our test on 51 measured crystals, with r²SCAN's elastic constants, Slack's was typically off by a factor of 2.6, either way. The ground state's own program gives the stresses. Our own scripts fit the elastic constants to them, and apply the published formulas."}, "values": {"longitudinal_sound_speed_of_a_polycrystal_in_km/s": 5.77, "shear_sound_speed_of_a_polycrystal_in_km/s": 3.2, "Debye_mean_of_the_sound_speeds_in_km/s": 3.56, "highest_sound_speed_in_any_direction_in_km/s": 5.87, "lowest_sound_speed_in_any_direction_in_km/s": 3.12, "acoustic_impedance_of_a_polycrystal_in_MRayl": 44.0, "Debye_temperature_from_the_elastic_constants_in_K": 418, "least_lattice_thermal_conductivity_at_300_K_by_Cahill's_model_in_W/(m_K)": 0.93, "lattice_thermal_conductivity_at_300_K_by_Slack's_formula_in_W/(m_K)": 26.0}, "structure": {"cell": {"a": 5.811}, "sites": [["Ti", "4a", 0, 0, 0], ["Ni", "4c", 0.25, 0.25, 0.25], ["Sn", "4b", 0.5, 0.5, 0.5]], "relaxed_in": "LDA", "starting_structure": "a calculated one from the Materials Project"}, "notes_on_the_results": {"notes": ["Sound, from the elastic constants by the DFT code's LDA: in a polycrystal 5.77 km/s lengthwise and 3.20 in shear, from a bulk modulus of 150 GPa, a shear modulus of 78.1 GPa and a density of 7.62 g/cm³. Its acoustic impedance is 44.0 MRayl.", "The three waves' speeds in km/s are 5.87, 3.12 and 3.12 along a. Over all directions they range from 3.12 to 5.87.", "Debye temperature: 418 K, from a mean speed of 3.56 km/s, which is over the single crystal's directions and weights the slowest waves most.", "Cahill's model gives 0.93 W/(m K) at 300 K for the conductivity that its lattice would have as a glass, which is roughly the least that it could have.", "Slack's formula gives 26 W/(m K) at 300 K, for 3 atoms in the primitive cell and a Grüneisen parameter of 1.64, which is only guessed from Poisson's ratio, 0.28. No scattering of phonons was calculated."]}, "run_times": {"this_calculation": ["LDA relaxation in a fixed cell for the elastic constants, 2 runs (3 atoms, 1,024 k-points, 4 steps): 14 to 29 s each on 4 vCPUs (AMD EPYC)."]}}